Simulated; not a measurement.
{"formula": "Cs2LiCoO4", "space_group": "Fddd", "property": "magnetic ground state among collinear orders", "method": {"name": "r²SCAN+U (U = 2.3 eV on Co)", "program": "dft", "known_error": "On oxides and halides with a U in our tests, it told rightly whether a magnet has a net moment or is an antiferromagnet in 158 of 184, missed measured ordered moments by 0.3 μB on average, and gave an order to 10 of 11 that really have none. Its competing phases and elements may have used any of our builds. Put on one zero, their energies agreed within 0.13 meV per atom in nine of ten, but about one magnetic run in fifty ended in another state."}, "notes": ["The moments are spins alone, and a site's is that within a sphere whose radius is about 0.4 of its atom's shortest bond.", "In our tests on oxides, the gap in r²SCAN with a U missed measured ones by 0.5 eV on average, and was about as often too wide as too narrow."], "caution": "Some of these results are doubtful; see the notes after them.", "structure": {"origin_choice": 2, "cell": {"a": 4.943, "b": 12.349, "c": 20.612}, "sites": [["Cs", "16g", 0.125, 0.125, 0.2989], ["Li", "8a", 0.125, 0.125, 0.125], ["Co", "8b", 0.125, 0.125, 0.625], ["O", "32h", 0.0999, 0.2888, 0.8364]], "relaxed_in": "r²SCAN+U (U = 2.3 eV on Co)", "starting_structure": "a calculated one from the Alexandria database"}, "values": {"magnetic_order": "antiferromagnetic", "kind_of_order_is_decided_in_this_method": true, "net_moment_μB_per_formula_unit": 0.0, "site_moments_μB": {"Co": [2.33, -2.33], "O": [0.29, -0.29]}, "list_of_orders": [{"order": "the ground state's order (spins opposed in all of the Co–Co pairs at 4.94 Å, 3/4 at 6.13 Å and half at 6.65 Å)", "energy_meV_per_magnetic_atom": -17.2}, {"order": "spins opposed in all of the Co–Co pairs at 4.94 Å, 1/4 at 6.13 Å and half at 6.65 Å", "energy_meV_per_magnetic_atom": -17.1}, {"order": "spins opposed in none of the Co–Co pairs at 4.94 Å, half at 6.13 Å and all at 6.65 Å", "energy_meV_per_magnetic_atom": -0.9}, {"order": "spins opposed in none of the Co–Co pairs at 4.94 Å, all at 6.13 Å and none at 6.65 Å", "energy_meV_per_magnetic_atom": -0.4}, {"order": "parallel spins", "energy_meV_per_magnetic_atom": 0}]}, "ground_state": {"method": "r²SCAN+U", "program": "dft", "energy_above_hull_meV_per_atom": 85}, "notes_on_the_results": {"notes": ["By their coarse meshes of k-points, the list's energies can be several meV off.", "Spins are opposed in all of the Co–Co pairs at 4.94 Å and in 3/4 at 6.13 Å. The spins form (111) layers 1.1 to 3.4 Å apart, two up and two down.", "This is the lowest state found from seven collinear starts. The list's distances and energies, per Co, are from rougher runs with fewer k-points, on the structure relaxed from parallel spins. With the full k-points, and relaxed only where that promised a gain, this state lies 16.9 meV per Co below parallel spins. Relaxing this order promised next to no gain, so its structure is the one to which the parallel start relaxed. The list leaves out further states, from −0.2 up.", "The electrons with a U may settle in several states, and this is the lowest that a search found in this cell."]}}